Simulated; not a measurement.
{"formula": "Hf3Ag5", "space_group": "P4/mmm", "property": "relaxed structure and formation energy", "method": {"name": "r²SCAN", "program": "dft", "known_error": "On alloys and other crystals with few anions or none in our tests, it missed measured formation enthalpies by 0.05 eV per atom and volumes by 1.5% on average. Its competing phases and elements may have used any of our builds. Put on one zero, their energies agreed within 0.13 meV per atom in nine of ten, but about one magnetic run in fifty ended in another state."}, "notes": ["A learned potential took the relaxation's first steps, and DFT finished it. No distortion of lower symmetry was looked for, except any that an order of spins or orbitals brings, so the crystal may be unstable against one.", "The values with spin–orbit coupling rest on a further run, with no atom moved. All the others leave it out.", "The hull is built from a list of measured and predicted phases of these elements, in the same method. Most of those were relaxed by a learned potential and then loosely by DFT, which in a few left the potential's cell as it was.", "In our tests the cohesive energies of 22 transition metals missed by 0.4 eV per atom on average, and a compound carries its elements' errors in proportion.", "The states at the Fermi level are averaged over about 0.1 eV.", "A label such as Hf1 counts that element's sites, in the structure's order.", "The formation energy is relative to hcp Hf and fcc Ag.", "Our list of phases has no other structure of this formula, so none was compared."], "structure": {"cell": {"a": 3.296, "c": 14.02}, "sites": [["Hf", "1a", 0, 0, 0], ["Hf", "2h", 0.5, 0.5, 0.1437], ["Ag", "1b", 0, 0, 0.5], ["Ag", "2g", 0, 0, 0.2709], ["Ag", "2h", 0.5, 0.5, 0.3861]], "relaxed_in": "r²SCAN", "before_relaxation": {"source": "a calculated one from the Alexandria database", "space_group": "P4/mmm", "cell": {"a": 3.32, "c": 14.129}, "sites": [["Hf", "1a", 0, 0, 0], ["Hf", "2h", 0.5, 0.5, 0.1405], ["Ag", "1b", 0, 0, 0.5], ["Ag", "2g", 0, 0, 0.2668], ["Ag", "2h", 0.5, 0.5, 0.384]]}}, "values": {"formation_energy_eV_per_atom": -0.003, "energy_above_hull_meV_per_atom": 79, "cohesive_energy_eV_per_atom": 4.18, "band_gap_eV": 0.0, "states_at_fermi_level_per_eV_per_atom": 0.6, "unenhanced_sommerfeld_coefficient_mJ_per_K2_per_mol_of_atoms": 1.42, "density_g_per_cm3": 11.72, "volume_Å3_per_atom": 19.04, "magnetic_order": "none", "formation_energy_with_spin_orbit_eV_per_atom": -0.003, "band_gap_with_spin_orbit_eV": 0.0, "states_at_fermi_level_with_spin_orbit_per_eV_per_atom": 0.6, "dimensions_of_bonding": 3, "is_polar": false, "nearest_neighbours_Å": {"Ag–Ag": 2.83, "Hf–Ag": 2.93, "Hf–Hf": 3.08}, "neighbours": {"Hf1": "12 Hf (8 at 3.08 and 4 at 3.30 Å) [cuboctahedron]", "Hf2": "5 Ag (4 at 2.93 and 1 at 3.40 Å) and 8 Hf (4 at 3.08 and 4 at 3.30 Å)", "Ag1": "14 Ag (8 at 2.83, 2 at 3.21 and 4 at 3.30 Å)", "Ag2": "9 Ag (4 at 2.84, 1 at 3.21 and 4 at 3.30 Å) and 4 Hf at 2.93 Å", "Ag3": "13 Ag (8 at 2.83 to 2.84 and 5 at 3.19 to 3.30 Å) and 1 Hf at 3.40 Å"}, "lowest_mixture_of_other_formulas": [{"formula": "HfAg", "space_group": "P4/nmm", "share_of_atoms": 0.75, "formation_energy_eV_per_atom": -0.11, "structure_is_from": "the Materials Project"}, {"formula": "Ag", "share_of_atoms": 0.25}], "energy_above_that_mixture_meV_per_atom": 79}, "notes_on_the_results": {"notes": ["No lower state came from starting with parallel or opposed spins."]}, "run_times": {"relaxation_and_ground_state": ["The learned potential PET-MAD, first guess at the structure, which DFT may not use (8 atoms): 10 s on 4 vCPUs (AMD EPYC).", "r²SCAN single point, 10 runs: from 11 s (8 atoms, 64 k-points, spin-polarised) to 56 s (16 atoms, 128 k-points, spin-polarised, light settings) on 4 vCPUs (Intel Xeon), summing to 4.9 min.", "r²SCAN single point (16 atoms, 128 k-points, spin-polarised, light settings): 25 s on 16 vCPUs (Intel Xeon).", "r²SCAN relaxation (8 atoms, 256 k-points, 5 steps): 21 s on 4 vCPUs (Intel Xeon).", "r²SCAN single point with band energies (8 atoms, 288 k-points, bands at 162 k-points): 61 s on 4 vCPUs (Intel Xeon).", "r²SCAN single point with density of states (8 atoms, 162 k-points, 1,296-point k-mesh for the density of states): 29 s on 4 vCPUs (Intel Xeon).", "r²SCAN+SOC single point with density of states (8 atoms, 162 k-points, 1,296-point k-mesh for the density of states): 40 s on 16 vCPUs (Intel Xeon).", "Together these used 45 vCPU-minutes."]}}